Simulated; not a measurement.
{"formula": "CsPbVS4", "space_group": "P2_1/m", "property": "band gap", "method": {"name": "HSE06, without phonons or spin–orbit coupling, but for the values that name the coupling", "program": "dft", "known_error": "We have no test on such crystals, and in our tests on other compounds of early transition metals HSE06 was usually wider than the measured gap, mostly an edge of absorption, by 0.4 to 1.0 eV."}, "notes": ["HSE06's band edges were sought on its k-mesh, at points where the ground state's bands lie at or near their edges, and where its own levels pointed to a narrower gap. So a place that symmetry doesn't fix is usually taken from those bands, and is only rough.", "The change that spin–orbit coupling makes to the gap is from HSE06 made self-consistent with it.", "Coordinates of k are in the reciprocal axes of the conventional cell."], "structure": {"cell": {"a": 6.702, "b": 6.858, "c": 9.245, "beta": 108.19}, "sites": [["Cs", "2e", 0.2172, 0.25, 0.4303], ["Pb", "2e", 0.255, 0.25, 0.9502], ["V", "2e", 0.6958, 0.25, 0.8221], ["S", "2e", 0.8882, 0.25, 0.6749], ["S", "2e", 0.891, 0.25, 0.0543], ["S", "4f", 0.5077, 0.5005, 0.2151]], "relaxed_in": "r²SCAN+rVV10", "starting_structure": "a calculated one from the Alexandria database"}, "values": {"band_gap_eV": 2.49, "gap_type": "indirect", "valence_top_at": "near k = (0.5, 0.37, 0)", "conduction_bottom_at": "zone-boundary point k = (0.5, 0, −0.5)", "least_direct_gap_eV": 2.57, "least_direct_gap_at": "zone-boundary point k = (0.5, 0, −0.5)", "band_gap_with_spin_orbit_eV": 2.39, "least_direct_gap_with_spin_orbit_eV": 2.49}, "ground_state": {"method": "r²SCAN+rVV10", "program": "dft", "energy_above_hull_meV_per_atom": 0, "band_gap_eV": 1.81, "band_gap_with_spin_orbit_eV": 1.74, "magnetic_order": "none"}, "run_times": {"this_property": ["HSE06 single point with band energies, 2 runs (14 atoms): 15 s (24 k-points, bands at 6 k-points) and 15 s (12 k-points, bands at 2 k-points) on 16 vCPUs (Intel Xeon).", "HSE06+SOC single point with band energies (14 atoms, 12 k-points, bands at 2 k-points): 1.8 min on 16 vCPUs (Intel Xeon).", "Together these used 37 vCPU-minutes."]}}